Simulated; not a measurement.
{"formula": "Y4N3", "space_group": "Pm-3m", "property": "plasma frequency and Fermi velocity", "method": {"name": "r²SCAN", "program": "The DFT code and BoltzTraP2 26.3.1", "known_error": "In our tests on 28 metals, its plasma frequencies missed the measured ones by 13% in the median and were mostly too high, most of all in the magnets Fe and FeSn, at 1.7 and 2.6 times the measured."}, "notes": ["BoltzTraP2 interpolated the bands from 85 irreducible k-points. The sums over the Fermi surface are at 300 K, without spin–orbit coupling. The plasma frequency is Drude's, unscreened. All electrons are taken to have one mean free path λ, which isn't calculated. Correlations that make electrons heavier are left out."], "caution": "The crystal's structure or ground state is in some doubt; see the notes after the results.", "values": {"plasma_frequency_eV": 3.27, "rms_fermi_velocity_1e5_m_per_s": 4.34, "resistivity_times_mean_free_path_1e-16_ohm_m2": 22.2}, "structure": {"cell": {"a": 4.899}, "sites": [["Y", "1a", 0, 0, 0], ["Y", "3c", 0, 0.5, 0.5], ["N", "3d", 0.5, 0, 0]], "relaxed_in": "r²SCAN", "starting_structure": "a calculated one from the Alexandria database"}, "ground_state": {"method": "r²SCAN", "program": "dft", "energy_above_hull_meV_per_atom": 94, "magnetic_order": "none"}, "notes_on_the_results": {"notes": ["On their own k-mesh, these sums have 0.36 states per eV and atom at the Fermi level.", "The remaining notes are on the crystal's structure and ground state.", "Another structure of this formula, one from Alexandria in space group I4/mmm, lies 25 meV per atom below the crystal."]}, "run_times": {"this_property": ["r²SCAN single point with band energies, 2 runs (7 atoms, 500 k-points): 6 s (bands at 40 k-points) and 10 s (bands at 85 k-points) on 4 vCPUs (AMD EPYC).", "r²SCAN single point with band energies (7 atoms, 500 k-points, bands at 320 k-points): 7 s on 16 vCPUs (AMD EPYC).", "BoltzTraP2, band interpolation and Boltzmann transport, 2 runs (7 atoms, 4 bands): 4 s (85 irreducible k-points) and 5 s (40 irreducible k-points) on 4 vCPUs (Intel Xeon).", "Together these used 3.5 vCPU-minutes."]}}